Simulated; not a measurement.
{"formula": "Ni2AsTe", "space_group": "P-6m2", "property": "Bader charges", "method": {"name": "r²SCAN, with Bader's analysis of the density", "program": "our DFT code", "known_error": "In our tests on over 100 crystals, our DFT code's and VASP's mean charges of an element differed by 0.01 e in the median, and by about 0.3 e at most, in perchlorates, where our DFT code's match a calculation with all the electrons."}, "notes": ["A Bader charge is not an oxidation state: in a salt it's usually smaller, and in an alloy it also counts how the atoms share the space.", "Our own script averages the atoms' charges, and gives any maximum of the density on a bond between two like atoms of a non-metal or metalloid to those atoms.", "Electrons between the atoms, as in an electride, count as an atom's unless the density has a maximum there.", "The values leave out spin–orbit coupling."], "values": {"mean_charges_e": {"Ni": 0.11, "As": -0.17, "Te": -0.04}, "mean_basin_volumes_Å3": {"Ni": 11.6, "As": 18.8, "Te": 22.7}}, "structure": {"cell": {"a": 3.803, "c": 5.169}, "sites": [["Ni", "2g", 0, 0, 0.2353], ["As", "1c", "1/3", "2/3", 0], ["Te", "1f", "2/3", "1/3", 0.5]], "relaxed_in": "r²SCAN", "starting_structure": "a calculated one from the Alexandria database"}, "ground_state": {"method": "r²SCAN", "program": "our DFT code", "energy_above_hull_meV_per_atom": 87, "magnetic_order": "none"}, "run_times": {"this_property": ["Our DFT code, r²SCAN single point with Bader charges (4 atoms, 3,900 k-points): 30 s on 4 vCPUs (AMD EPYC)."]}}